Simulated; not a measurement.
{"formula": "Ag2In2SiSe6", "space_group": "Cc", "property": "large polarons", "method": {"name": "r²SCAN+rVV10, by Fröhlich's model and Feynman's solution of it, from the band masses, the Born charges and the vibrations at Γ, with the response to a field in r²SCAN", "program": "dft", "known_error": "In our tests on six simple semiconductors and halides, the electrons' coupling lay within 20% of the value that follows from measurements in five (listed by Devreese, arXiv:cond-mat/0004497) and was half of it in CuCl (whose measured phonon we took from memory), and holes, edges of d or f bands and compounds of Pb, Bi or Po weren't tested."}, "notes": ["Spin–orbit coupling is left out. Where an edge is made of the levels of In or Se, other than s levels, it can change that carrier's mass severalfold, and the other values change with the mass.", "Masses are in electron masses, at the polar phonons' energy from each band edge, and α is the Fröhlich coupling. The model leaves out short-range forces, which can trap a carrier whatever its α.", "The remaining notes are on the crystal's structure and ground state.", "r²SCAN+rVV10 puts Cu's and Ag's filled d levels too high, so such a compound's gap is typically 0.6 to 1.1 eV too narrow, and can close."], "caution": "Some of these results are doubtful; see the notes after them.", "values": {"electron_frohlich_coupling": null, "electron_polaron_binding_meV": null, "electron_polaron_mass_m_e": null, "hole_frohlich_coupling": null, "hole_polaron_binding_meV": null, "hole_polaron_mass_m_e": null, "mean_longitudinal_polar_phonon_meV": null}, "structure": {"cell": {"a": 12.702, "b": 7.45, "c": 12.642, "beta": 109.45}, "sites": [["Ag", "4a", 0, 0.0918, 0], ["Ag", "4a", 0.2013, 0.2931, 0.6633], ["In", "4a", 0.0198, 0.4047, 0.3087], ["In", "4a", 0.3376, 0.0598, 0.0079], ["Si", "4a", 0.2723, 0.2356, 0.25], ["Se", "4a", 0.0107, 0.2617, 0.494], ["Se", "4a", 0.1962, 0.0058, 0.8043], ["Se", "4a", 0.1976, 0.2674, 0.0619], ["Se", "4a", 0.2285, 0.4796, 0.335], ["Se", "4a", 0.392, 0.2391, 0.6214], ["Se", "4a", 0.4598, 0.2466, 0.2946]], "relaxed_in": "r²SCAN+rVV10", "starting_structure": "a calculated one from the Materials Project"}, "ground_state": {"method": "r²SCAN+rVV10", "program": "dft", "energy_above_hull_meV_per_atom": 0, "magnetic_order": "none"}, "notes_on_the_results": {"notes": ["A polar vibration is so soft that the coupling depends on small errors in the forces. The lowest polar one lies at 29 cm⁻¹, and its kinetic energy is 69% Ag and 26% Se. Adding (2.5 meV)² to the square of each vibration's energy changes the coupling by more than our limit of 8%.", "ε∞ is 7.28 and ε₀ is 11.1, and 1/ε∞ − 1/ε₀, as a mean over directions, is 0.0470. The longitudinal polar modes that screen most lie between 6 and 52 meV. One mean stands for them only roughly. Of all this, only ε∞ counts as a value.", "Electrons, at Γ: the conductivity mass is 0.16, and α uses ⟨√m⟩² = 0.16. Summed over the polar modes, α is 0.54, and with a mean phonon of 18 meV the length √(ħ/2mω) is 36.6 Å. The polaron is bound by 9.9 meV, and its mass is 0.17. None of these numbers for the electrons counts as a value, since they rest on that soft vibration.", "Holes, at Γ: the conductivity mass is 0.82, and α uses ⟨√m⟩² = 0.89. Summed over the polar modes, α is 1.30, and with a mean phonon of 18 meV the length √(ħ/2mω) is 15.3 Å. The polaron is bound by 24.0 meV, and its mass is 1.1. By direction and band, the masses run from about 0.59 to 2.3 or more, so one mass stands for them only roughly. None of these numbers for the holes counts as a value, since they rest on that soft vibration.", "With so narrow a calculated gap, ε∞ and a light band's mass can be far off, and the polarons' values with them."]}, "run_times": {"this_property": ["r²SCAN+rVV10 finite-difference Γ-point phonons with their ground state (22 atoms, 48 k-points): 38 s on one H100 GPU.", "r²SCAN DFPT permittivity and Born charges with their ground state (22 atoms, 48 k-points, 216-point k-mesh for the density and further k-points of its own for the field's response): 16 s on one H100 GPU.", "r²SCAN+rVV10 single point with band energies (22 atoms, 48 k-points, bands at 105 k-points): 2.1 min on 16 vCPUs (Intel Xeon).", "Together these used 34 vCPU-minutes and 54 s of an H100."]}}